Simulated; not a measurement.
{"step": "CoF2* → CoF* + F*", "face": "CoSi(100)", "about": "Part of a network of reactions for the thermal atomic layer deposition of CoSi on itself. The slab was cut from the crystal at rev-vdW-DF2's lattice (a = 4.419 Å), and is 7.5 Å thick, with its lowest 50% of atoms held and Co and Si outermost. In rev-vdW-DF2 it had the lowest surface energy, by only 1 to 3%, of 29 endings of 6 low-index faces that aren't polar, each in its smallest cell, at chemical potentials midway between those of the film's equilibria with its two neighbouring solids. In rev-vdW-DF2's tests of this slab with Cl, CO and an adatom, a finer k-mesh than the energies' moved an energy of adsorption by up to 0.008 eV (0.5%), a wider cell (where the site was the same) by 0.005 eV (0.3%), and more held layers by 0.01 eV (0.7%), where the percentages are of those energies' mean size. The clean slab has no moment in rev-vdW-DF2, but r²SCAN+rVV10 has a magnetic state that is 20 meV an atom lower, which isn't used.", "method": "Plane-wave PAW DFT in our DFT code. rev-vdW-DF2 made the structures and vibrations, from starts that learned potentials proposed, and r²SCAN+rVV10, optB88-vdW and RPBE are single points on those structures. optB88-vdW is close kin to rev-vdW-DF2, so their agreement shows little, and RPBE has no dispersion, so it binds large fragments too weakly. A star marks what is adsorbed. Each fragment is alone in its cell on a clean face, where a film that grows is crowded and rough. Energies are electronic, with no zero-point energy unless they say so. The slab is Co48Si48, with its lowest 48 atoms held, in a cell of 1.17 nm² by 22.5 Å, with a dipole correction. Its k-mesh is 2×2 shifted for structures and 3×3 for energies, which are extrapolated from a Gaussian smearing of 0.2 eV. Each energy had a search for lower electronic states. rev-vdW-DF2's also tested for a magnet, and the other methods have spin only where it found one. Wavenumbers are with the slab held still, so by the reduced mass the stretch of a bond to one of its atoms is too low, by up to about half where that atom is much the lighter. Reactants and products are each at their lowest found, and apart, from runs that aren't among those timed here. Atoms count as bonded within 1.22 times the sum of their covalent radii plus 0.1 Å, and hollows of different stacking aren't told apart.", "search": "The learned potential PET-MAD began 18 scans and 40 guesses with the bonds half made, and refined the lowest, which it also tried at 24 other places. Another learned potential climbed from 32 copies of the lowest tops. DFT tried 3 of the lowest paths, and a lower one may exist. Moves between sites and conformers are taken to be faster than the step. One calculator jumped between all these structures, which is the likely cause of any warning on its trajectory's energy.", "known_errors": ["Against 15 barriers of small molecules on Ru, Rh, Ir and NiAl, derived from measurements (three are those of functionals that match molecular beams, one of them RPBE), the mean absolute error was 0.41 eV (46% of the mean size) in rev-vdW-DF2, 0.50 (55%) in r²SCAN+rVV10, 0.35 (39%) in optB88-vdW and 0.16 (18%) in RPBE. On average rev-vdW-DF2 put the 7 from the gas 0.56 eV (77%) too low, the 5 splittings on the surface 0.29 eV (31%) too low and the 3 recombinations 0.28 eV (22%) too high. In rev-vdW-DF2, 29 differences between them of over 0.2 eV (0.87 on average) were 58% off, and 86% had the right sign. So rev-vdW-DF2 missed our pass mark (0.2 eV and 25%, with differences under 50% off and 85% right in sign). RPBE met it. Trends between faces are barely tested. No measured case had a halogen, a precursor or a large ligand, or was on Mo or a silicide.", "In all 26 whole reactions that were checked against tabulated enthalpies (of metal halides, carbonyls and RuO₄), all four methods put the way from the gaseous precursor to the film too far uphill, by a mean 1.6 to 1.9 eV a molecule (47% to 57% of the mean size). Their spread doesn't show this error, and how it's shared among the steps is unknown.", "A random 162 steps were searched again on PET-MAD alone, about three times as hard and from another seed. In rev-vdW-DF2 its top was over 0.1 eV lower (about 14% of a typical barrier) in 24, and that much higher in 11. Only 10 of the lower ones were converged saddles that lead to the products, and those were at most 0.5 eV lower.", "As a test of the program alone, VASP made r²SCAN+rVV10 single points on the same structures for 1099 steps of smaller fragments without spin. Its barriers differed from our DFT code's by a mean 0.004 eV (0.6% of their mean size), and by at most 0.03."], "outcome": "On the lowest proposed path DFT found no saddle, and its start relaxed straight to the products. The top is no stationary point: DFT relaxed it with its reacting coordinates held where PET-MAD's path was highest, and with springs on any other bond within the adsorbate that was about to part.", "top_above_the_reactants_eV": {"rev-vdW-DF2": 0.02, "r²SCAN+rVV10": 0.13, "optB88-vdW": 0.0, "RPBE": -0.04, "range": "0.17 eV, of values near zero (0.13 eV without RPBE)"}, "reaction_energy_eV": {"rev-vdW-DF2": -0.51, "r²SCAN+rVV10": -0.44, "optB88-vdW": -0.53, "RPBE": -0.57, "range": "0.13 eV, 25% of their mean size (0.09 eV without RPBE)", "signs": "agree"}, "rates": {"about": "By transition-state theory, at kT/h over the highest in free energy of the top and the two sides, with no tunnelling, diffusion or count of equivalent paths. Where two fragments meet, a constant is per site, and is to be multiplied by both coverages. The adsorbate's atoms vibrate harmonically on a rigid slab, with imaginary modes and those under 50 cm⁻¹ raised to that, which understates the entropy of what is loosely bound.", "°C": [200, 300, 400], "forward": {"rev-vdW-DF2_zero_point_change_to_the_top_eV": -0.01, "rev-vdW-DF2_prefactor_over_the_top_at_300_°C_per_s": "5.2e+12", "log10_rate_constant_per_s": {"rev-vdW-DF2": [12.6, 12.6, 12.6], "r²SCAN+rVV10": [11.4, 11.6, 11.8], "optB88-vdW": [12.8, 12.8, 12.8], "RPBE": [13.0, 13.1, 13.1], "range": [1.6, 1.5, 1.3], "range_without_RPBE": [1.4, 1.2, 1.0]}}, "backward": {"rev-vdW-DF2_zero_point_change_to_the_top_eV": -0.01, "rev-vdW-DF2_prefactor_over_the_top_at_300_°C_per_s": "3.5e+12", "log10_rate_constant_per_s": {"rev-vdW-DF2": [7.0, 7.9, 8.6], "r²SCAN+rVV10": [6.5, 7.6, 8.3], "optB88-vdW": [7.1, 8.0, 8.7], "RPBE": [6.8, 7.9, 8.7], "range": [0.6, 0.4, 0.4], "range_without_RPBE": [0.6, 0.4, 0.4]}}}, "in_rev-vdW-DF2": {"apart": {"CoF2*": "Co to 3 Co and 2 Si; F to 1 Co (×2)", "CoF*": "Co to 3 Co and 2 Si; F to 1 Co", "F*": "F to 1 Si"}, "along_the_path": {"top": {"eV_against_the_top_on_the_structures_mesh": 0.0, "parting_Co1–F2_Å": 2.26, "bonded": "Co to 3 Co and 2 Si; F to 1 Si; F to 1 Co"}, "after": {"eV_against_the_top_on_the_structures_mesh": -0.11, "parting_Co1–F2_Å": 3.01, "bonded": "Co to 3 Co and 2 Si; F to 1 Si; F to 1 Co"}}, "at_the_top": {"bonds_to_the_slab_Å": {"Co1–Si(s)": [2.15, 2.29], "Co1–Co(s)": [2.52, 2.54, 2.57], "F2–Si(s)": [1.72], "F3–Co(s)": [2.0]}, "own_bonds_Å": {"Co1–F3": 1.89}, "bader_charge_e": -1.32, "bader_charges_e": {"Co1": 0.19, "F2": -0.84, "F3": -0.67}, "work_function_eV": {"clean": 4.79, "with_it": 5.18}, "d_band_centre_of_the_bonded_atoms_when_clean_eV": -1.15, "moment_of_the_cell_μB": 2.31, "largest_move_of_a_slab_atom_Å": 0.35, "wavenumbers_cm-1": "77 102 115 136 171 225 263 455 483", "structure_Å": "Co1 0.00 0.00 1.07; F2 -0.24 2.05 1.99; F3 -0.79 -1.49 1.94; Co(s) -1.62 0.37 -0.85; Si(s) 0.56 -0.66 -0.90; Si(s) 0.02 2.15 0.29; Co(s) 2.08 0.92 -0.02; Co(s) -0.98 -2.15 0.07"}}, "notes": ["Another path has a saddle in rev-vdW-DF2, at +0.37 eV from this top.", "In RPBE the top lies below the reactants or the products, so the barrier is only the rise to the higher of those."], "doubts": ["Some of these results are doubtful; see the notes after them."], "notes_on_the_results": {"doubts": ["CoF2* has a moment, but r²SCAN+rVV10 would make the whole slab a magnet. So that method ran without spin, and its energy includes rev-vdW-DF2's change with spin, of -0.09 eV.", "CoF* has a moment, but r²SCAN+rVV10 would make the whole slab a magnet. So that method ran without spin, and its energy includes rev-vdW-DF2's change with spin, of -0.08 eV.", "The top has a moment, but r²SCAN+rVV10 would make the whole slab a magnet. So that method ran without spin, and its energy includes rev-vdW-DF2's change with spin, of -0.18 eV."]}, "run_times": ["a search for a fragment's poses with the learned potential PET-MAD (99 atoms): 461 s on 16 vCPUs (AMD EPYC).", "a search for a step's saddles with the learned potential PET-MAD (99 atoms): 1,072 s on 16 vCPUs (AMD EPYC).", "rev-vdW-DF2 search for a saddle and its ends in our DFT code, with the learned potential PET-MAD choosing the steps, 2 runs (99 atoms): 810 to 8,498 s each on 16 vCPUs (AMD EPYC, Intel Xeon).", "rev-vdW-DF2 relaxation of a slab in our DFT code (96 atoms): 26 s on 16 vCPUs (AMD EPYC).", "rev-vdW-DF2 single point on a slab in our DFT code, with a search for lower electronic states, 4 runs (96 to 99 atoms): 20 to 825 s each on 16 vCPUs (AMD EPYC).", "r²SCAN+rVV10 single point on a slab in our DFT code, with a search for lower electronic states, 2 runs (96 to 99 atoms): 140 to 621 s each on 16 vCPUs (AMD EPYC, Intel Xeon).", "optB88-vdW single point on a slab in our DFT code, with a search for lower electronic states, 2 runs (96 to 99 atoms): 38 to 827 s each on 16 vCPUs (AMD EPYC).", "RPBE single point on a slab in our DFT code, with a search for lower electronic states, 2 runs (96 to 99 atoms): 33 to 766 s each on 16 vCPUs (AMD EPYC).", "searches for saddles and their ends with a learned potential, and not DFT (99 atoms): 23 s on one shared H100.", "rev-vdW-DF2 force constants of an adsorbate by finite differences in our DFT code (99 atoms): 1,628 s on 16 vCPUs (Intel Xeon)."]}